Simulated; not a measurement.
{"formula": "NiSbS", "space_group": "Pmn2_1", "property": "electric field gradients and quadrupole couplings", "method": {"name": "r²SCAN", "program": "our DFT code", "known_error": "In our tests on 74 crystals, none a known magnet or with a U, 83 quadrupole couplings lay typically 10% from the measured ones, but small ones can be far off, and in four salts with nearly degenerate d orbitals Fe's Mössbauer splittings were mostly 1.6 to 3 times too large."}, "notes": ["The gradients are for atoms at rest. Vzz is the tensor's principal value of largest size. A coupling is the size of eQVzz/h, for the isotope's tabulated quadrupole moment Q (Stone, IAEA, INDC(NDS)-0833, 2021).", "Spin–orbit coupling is left out, which can move the gradients at and beside Sb. In our tests it moved some heavy elements' by next to nothing, and Bi's in Bi₂Se₃ by over half.", "The gradient at Ni is less sure than the known error says. In our repeats of gradients over 0.3 × 10²¹ V/m² that passed our other checks, our DFT code's and VASP's sizes differed by over a quarter at 17 of 48 sites of Ni and 12 of 44 of Ir, against 4% of all others.", "The gradients are those of the magnetic state, whose order, uneven filling of the orbitals or slight distortion can give a site a gradient or an asymmetry that the structure's symmetry forbids. Where it makes a site's atoms differ, the largest is given. An NQR line leaves out the hyperfine field of that order, which would split it."], "caution": "Some of these results are doubtful; see the notes after them.", "values": {"sites": {"Ni": {"Vzz_1e21_V_per_m2": 2.17, "asymmetry": 0.5, "isotope": "61Ni", "quadrupole_coupling_size_MHz": 8.5, "highest_NQR_line_MHz": 4.43}, "Sb": {"Vzz_1e21_V_per_m2": 29.0, "asymmetry": 0.19, "Vzz_axis": "towards a neighbouring S", "isotope": "121Sb", "quadrupole_coupling_size_MHz": 380, "highest_NQR_line_MHz": 113}, "S": {"Vzz_1e21_V_per_m2": 5.9, "asymmetry": 0.86, "isotope": "33S", "quadrupole_coupling_size_MHz": 9.9, "highest_NQR_line_MHz": 5.53}}}, "structure": {"cell": {"a": 3.7, "b": 4.934, "c": 5.945}, "sites": [["Ni", "2a", 0, 0.2185, 0], ["Sb", "2a", 0, 0.4591, 0.3774], ["S", "2a", 0, 0.0453, 0.6334]], "relaxed_in": "r²SCAN", "starting_structure": "a calculated one from the Alexandria database"}, "ground_state": {"method": "r²SCAN", "program": "our DFT code", "energy_above_hull_meV_per_atom": 7, "magnetic_order": "ferromagnetic"}, "notes_on_the_results": {"notes": ["By Löwdin's projections, Sb's p orbital along the axis of Vzz holds 0.81 electrons, and the two across it 1.13 each on average. These counts move charge from anions to cations, so they compare only between sites with like neighbours, and to about 0.03 electron. In our tests such counts followed large changes of a gradient, but not always those of about 10%.", "At Ni and S, a coarser mesh of k-points may change the gradient by up to a quarter, or by 0.04 × 10²¹ V/m² where it is small.", "Where the asymmetry is near 1, Vzz's sign and axis say little.", "The remaining notes are on the crystal's structure and ground state.", "The crystal lies 7 meV per atom above another structure of this formula, a measured one (COD 9012259) in space group P2_13.", "DFT often gives a metal weak moments that the real one lacks, so this one's may not be real."]}, "run_times": {"this_property": ["Our DFT code, r²SCAN single point with electric field gradients, 2 runs (6 atoms, spin-polarised): 53 s (1,728 k-points) and 1.7 min (3,520 k-points) on 16 vCPUs (AMD EPYC).", "Our DFT code, r²SCAN single point (6 atoms, 864 k-points, spin-polarised): 2.6 min on 4 vCPUs (AMD EPYC).", "Together these used 51 vCPU-minutes."]}}